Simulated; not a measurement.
{"formula": "HfBi2", "space_group": "Pnnm", "property": "Bader charges", "method": {"name": "r²SCAN+rVV10, with Bader's analysis of the density", "program": "our DFT code", "known_error": "In our tests on over 100 crystals, our DFT code's and VASP's mean charges of an element differed by 0.01 e in the median, and by about 0.3 e at most, in perchlorates, where our DFT code's match a calculation with all the electrons."}, "notes": ["Sites are numbered by element in the order of the structure's list, and are given only where an element's atoms differ by 0.05 e or more.", "A Bader charge is not an oxidation state: in a salt it's usually smaller, and in an alloy it also counts how the atoms share the space.", "Our own script averages the atoms' charges, and gives any maximum of the density on a bond between two like atoms of a non-metal or metalloid to those atoms.", "Electrons between the atoms, as in an electride, count as an atom's unless the density has a maximum there.", "The values leave out spin–orbit coupling.", "The remaining notes are on the crystal's structure and ground state.", "A real form can lie above another if it is made at high pressure or temperature. DFT can also misrank two forms, as r²SCAN puts rutile above anatase, and hcp Co above bcc."], "caution": "The crystal's structure or ground state is in some doubt; see the notes after the results.", "values": {"mean_charges_e": {"Hf": 1.34, "Bi": -0.67}, "charges_of_unlike_sites_e": {"Hf1": 1.38, "Hf2": 1.31, "Bi1": -0.48, "Bi2": -0.55, "Bi3": -0.56, "Bi4": -1.1}, "mean_basin_volumes_Å3": {"Hf": 16.9, "Bi": 31.2}}, "structure": {"cell": {"a": 10.198, "b": 15.56, "c": 4.001}, "sites": [["Hf", "4g", 0.022, 0.2463, 0], ["Hf", "4g", 0.1616, 0.5054, 0], ["Bi", "4g", 0.1246, 0.0563, 0], ["Bi", "4g", 0.2651, 0.6992, 0], ["Bi", "4g", 0.3452, 0.3496, 0], ["Bi", "4g", 0.4859, 0.8928, 0]], "relaxed_in": "r²SCAN+rVV10", "starting_structure": "a calculated one from the Materials Project"}, "ground_state": {"method": "r²SCAN+rVV10", "program": "our DFT code", "energy_above_hull_meV_per_atom": 13, "magnetic_order": "none"}, "notes_on_the_results": {"notes": ["The remaining notes are on the crystal's structure and ground state.", "The crystal lies 13 meV per atom above another structure of this formula, one from Alexandria in space group I4/mcm."]}, "run_times": {"this_property": ["Our DFT code, r²SCAN+rVV10 single point with Bader charges (24 atoms, 168 k-points): 69 s on 16 vCPUs (AMD EPYC)."]}}